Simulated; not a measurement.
{"formula": "Ba3Ge6O9N4", "space_group": "P3", "property": "relaxed structure and formation energy", "method": {"name": "r²SCAN", "program": "dft", "known_error": "On oxides and halides in our tests, it missed measured formation enthalpies by 0.07 eV per atom and volumes by 1% on average. Its competing phases and elements may have used any of our builds. Put on one zero, their energies agreed within 0.13 meV per atom in nine of ten, but about one magnetic run in fifty ended in another state."}, "notes": ["A learned potential took the relaxation's first steps, and DFT finished it. No distortion of lower symmetry was looked for, except any that an order of spins or orbitals brings, so the crystal may be unstable against one.", "The hull is built from a list of measured and predicted phases of these elements, in the same method. Most of those were relaxed by a learned potential and then loosely by DFT, which in a few left the potential's cell as it was.", "A label such as Ba1 counts that element's sites, in the structure's order.", "The formation energy is relative to bcc Ba, diamond Ge, O₂ molecules and N₂ molecules.", "Our list of phases has no other structure of this formula, so none was compared.", "The gap in r²SCAN is typically 20 to 30% too narrow, by our tests."], "structure": {"cell": {"a": 7.54, "c": 6.974}, "sites": [["Ba", "1a", 0, 0, 0], ["Ba", "1b", "1/3", "2/3", 0.1364], ["Ba", "1c", "2/3", "1/3", 0.1728], ["Ge", "3d", 0.037, 0.7818, 0.4745], ["Ge", "3d", 0.4456, 0.0672, 0.6996], ["O", "3d", 0.0043, 0.3745, 0.9327], ["O", "3d", 0.1165, 0.42, 0.5178], ["O", "3d", 0.2935, 0.2886, 0.2378], ["N", "1a", 0, 0, 0.5334], ["N", "3d", 0.4197, 0.2936, 0.6432]], "relaxed_in": "r²SCAN", "before_relaxation": {"source": "a guess, made by putting other elements into another crystal's structure, and relaxing or resizing it with learned potentials", "space_group": "P3", "cell": {"a": 7.528, "c": 6.981}, "sites": [["Ba", "1a", 0, 0, 0], ["Ba", "1b", "1/3", "2/3", 0.135], ["Ba", "1c", "2/3", "1/3", 0.1682], ["Ge", "3d", 0.037, 0.7818, 0.4737], ["Ge", "3d", 0.4454, 0.0674, 0.6984], ["O", "3d", 0.0054, 0.3739, 0.9307], ["O", "3d", 0.1171, 0.4208, 0.5169], ["O", "3d", 0.2938, 0.2877, 0.2373], ["N", "1a", 0, 0, 0.5333], ["N", "3d", 0.4194, 0.2938, 0.6428]]}}, "values": {"formation_energy_eV_per_atom": -1.757, "energy_above_hull_meV_per_atom": 1, "cohesive_energy_eV_per_atom": 5.13, "band_gap_eV": 3.73, "gap_is_direct": false, "least_direct_gap_eV": 3.84, "density_g_per_cm3": 5.07, "volume_Å3_per_atom": 15.61, "magnetic_order": "none", "dimensions_of_bonding": 3, "is_polar": true, "nearest_neighbours_Å": {"Ge–O": 1.72, "Ge–N": 1.83, "Ba–O": 2.7}, "neighbours": {"Ba1": "6 O (3 at 2.75 and 3 at 2.85 Å) and 1 N at 3.25 Å [4 more N at 3.72 to 3.76 Å]", "Ba2": "9 O (3 at 2.75, 3 at 2.80 and 3 at 3.19 Å)", "Ba3": "6 O (3 at 2.70 and 3 at 2.93 Å)", "Ge1 and Ge2": "2 O at 1.72 to 1.79 Å and 2 N at 1.83 to 1.85 Å [GeO₂N₂ tetrahedron, angles 101 to 117°]", "O1 and O3": "1 Ge at 1.72 Å and 3 Ba at 2.70 to 2.93 Å", "O2": "2 Ge at 1.78 and 1.79 Å (124° apart) and 1 Ba at 3.19 Å", "N1": "3 Ge at 1.85 Å and 1 Ba at 3.25 Å", "N2": "3 Ge (2 at 1.83 and 1 at 1.85 Å)"}, "shortest_distances_of_other_pairs_Å": {"Ge–Ge": 3.12, "Ba–Ge": 3.64}, "lowest_mixture_of_other_formulas": [{"formula": "BaGeO3", "space_group": "C2/c", "share_of_atoms": 0.682, "formation_energy_eV_per_atom": -2.502, "structure_is_from": "OQMD"}, {"formula": "Ge3N4", "space_group": "P6_3/m", "share_of_atoms": 0.318, "formation_energy_eV_per_atom": -0.164, "structure_is_from": "the Materials Project"}], "energy_above_that_mixture_meV_per_atom": 1}, "notes_on_the_results": {"notes": ["Through its 6 O and 1 N, Ba1 shares edges with 6 Ba, and corners with 9 Ge. Through its 9 O, Ba2 shares edges with 6 Ba and 3 Ge, and corners with 6 Ge. Through its 6 O, Ba3 shares edges with 6 Ba, and corners with 6 Ge. Through its 2 O and 2 N, Ge1 shares an edge with 1 Ba, and corners with 3 Ba and 5 Ge (Ge–N/O–Ge 115 to 124°). Through its 2 O and 2 N, Ge2 shares corners with 4 Ba and 5 Ge (Ge–N/O–Ge 117 to 124°).", "The relaxed crystal is itself among the listed phases, one built by analogy with a form of Ba₃Si₆O₉N₄.", "No moments survive from a start with parallel spins.", "The band gap is indirect, from a point near k = (0.33, 0.33, 0.23) to Γ. The least direct gap lies at Γ. Here k is in the reciprocal axes of the conventional cell."]}, "run_times": {"relaxation_and_ground_state": ["The learned potential PET-MAD, first guess at the structure, which DFT may not use (22 atoms): 22 s on 4 vCPUs (AMD EPYC).", "r²SCAN single point (22 atoms, 36 k-points, spin-polarised): 40 s on 4 vCPUs (AMD EPYC).", "r²SCAN single point (22 atoms, 150 k-points): 19 s on 16 vCPUs (AMD EPYC).", "r²SCAN relaxation (22 atoms, 36 k-points, 5 steps): 18 s on 16 vCPUs (AMD EPYC).", "r²SCAN single point with band energies (22 atoms, 36 k-points, bands at 49 k-points): 19 s on 16 vCPUs (AMD EPYC).", "r²SCAN single point with band energies, 2 runs (22 atoms, 36 k-points): 19 s (bands at 7 k-points) and 21 s (bands at 10 k-points) on 4 vCPUs (AMD EPYC).", "Together these used 22 vCPU-minutes."]}}